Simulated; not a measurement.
{"material": "Zr(0001) on Ca-ended CaZrO₃(010) (orthorhombic perovskite structure)", "family": "metal films on ceramics with which they would react", "design": {"metal": "Zr(0001)", "substrate": "CaZrO3(010):Ca"}, "interface": "Zr(0001) on Ca-ended CaZrO₃(010) (orthorhombic perovskite structure)", "metal_structure": "hcp", "model": "A clean film on a clean face, at 0 K. It is strained to a common cell with at least six of its atoms to a layer, and never to a smaller one or a multiple of that, even where the two lattices match, so it usually meets the face at many different sites. The work of adhesion is the work to part them, or twice the metal's surface energy if that is less. The contact angle follows from it by the Young–Dupré equation.", "method": "r²SCAN+rVV10 with PAW at 450 eV, in the DFT code. The learned potential PET-MAD searched for the face's reconstruction and the film's placing, and DFT relaxed the lowest that it found, with the ceramic's lower half held and the film's outer layers rigid. There is no dipole correction. Each material's crystal and surface energy, and an insulator's band edges, were calculated once beforehand, and aren't among this design's timed runs.", "check_against_measurements": {"summary": "This method failed its check. On 45 pairs that would react, changes in the work of adhesion were 1.3 J/m² from those of liquid drops, mostly read at second hand, where 0.45 was allowed and predicting none gives 0.94. Under half of the large changes had the right sign. The drops' works were divided by 0.78, for temperature. A real drop lies on the products of its reaction, while this film lies on the unreacted crystal. The angle was not scored, and the height and any barrier are unchecked.", "properties": {}}, "known_limit": "The work to part is the strained film's, while the metal's surface energy is the unstrained one. The contact angle, the cap on the work of adhesion and any interface energy therefore mix the two, and may be biased where the strain changes the film's area by over 5%, as it does in this cell. The size of that bias wasn't calculated.", "warnings": ["This face's ending names its highest atoms, or an ionic crystal's highest cation, which needn't make up its whole outer plane.", "A barrier below about 1 eV may be no barrier at all, since r²SCAN's Fermi level stops near its own conduction edge, which lies up to 0.8 eV below HSE06's."], "work_of_adhesion_J_per_m2": 1.77, "work_to_part_J_per_m2": 1.77, "work_to_part_before_sides_relax_J_per_m2": 2.6, "work_to_part_by_PET_MAD_J_per_m2": 1.52, "given_back_as_sides_relax_J_per_m2": {"film": 0.55, "ceramic": 0.28}, "contact_angle_degrees": 95, "metal_surface_energy_J_per_m2": 1.95, "ceramic_surface_energy_mean_of_both_faces_J_per_m2": 1.48, "first_layer_above_highest_ceramic_atom_angstrom": 2.42, "first_layer_to_nearest_ceramic_atom": {"Zr–Ca": {"least_angstrom": 3.16, "mean_angstrom": 3.28, "film_atoms": 10, "film_atoms_near_the_least": 10, "near_means_within_angstrom": 0.35}, "Zr–O": {"least_angstrom": 2.11, "mean_angstrom": 2.93, "film_atoms": 10, "film_atoms_near_the_least": 6, "near_means_within_angstrom": 0.35}, "Zr–Zr": {"least_angstrom": 4.12, "mean_angstrom": 4.68, "film_atoms": 10, "film_atoms_near_the_least": 6, "near_means_within_angstrom": 0.35}}, "in_the_top_angstrom_of_a_cell_of_the_bare_face": "2 O and 2 Ca", "area_angstrom2": 96.1, "film_principal_strains": [0.0326, 0.0276], "angle_as_laid_between_film_shortest_in_plane_bond_and_face_shortest_repeat_degrees": 0.0, "k_mesh": [5, 2, 1], "electron_barrier_with_HSE06_edges_eV": 0.73, "ceramic_HSE06_gap_on_its_mesh_eV": 5.66, "barrier_range_over_the_middle_atoms_eV": 0.32, "barrier_definition": "The bulk's HSE06 conduction edge, lined up on the electrostatic potential at the slab's middle atoms, less the slab's r²SCAN+rVV10 Fermi level. The range is the span of those atoms' line-ups. That span is between single sites of a thin, relaxed slab, and isn't the mean's error. In 173 test designs the innermost atoms alone moved the mean by at most about 0.25 eV.", "bulk_HSE06_and_r2SCAN_edges_seconds_on_16_CPUs": 69, "crystals": ["CaZrO₃ is indexed in Pnma, with a = 5.755 Å, b = 7.991 Å, c = 5.565 Å, as DFT relaxed it. It started from the Crystallography Open Database's entry 1532747, which PET-MAD relaxed first."], "structure_relaxed_by_PET_MAD": {"cell_angstrom": [[0.0, 5.755, 0.0], [-16.694, 0.0, 0.0], [0.0, 0.0, 35.609]], "elements": ["Ca", "Ca", "Ca", "Ca", "Ca", "Ca", "O", "O", "O", "O", "O", "O", "O", "O", "O", "O", "O", "O", "Zr", "Zr", "Zr", "Zr", "Zr", "Zr", "O", "O", "O", "O", "O", "O", "Ca", "Ca", "Ca", "Ca", "Ca", "Ca", "O", "O", "O", "O", "O", "O", "O", "O", "O", "O", "O", "O", "Zr", "Zr", "Zr", "Zr", "Zr", "Zr", "O", "O", "O", "O", "O", "O", "Ca", "Ca", "Ca", "Ca", "Ca", "Ca", "O", "O", "O", "O", "O", "O", "O", "O", "O", "O", "O", "O", "Zr", "Zr", "Zr", "Zr", "Zr", "Zr", "O", "O", "O", "O", "O", "O", "Ca", "Ca", "Ca", "Ca", "Ca", "Ca", "O", "O", "O", "O", "O", "O", "O", "O", "O", "O", "O", "O", "Zr", "Zr", "Zr", "Zr", "Zr", "Zr", "O", "O", "O", "O", "O", "O", "Zr", "Zr", "Zr", "Zr", "Zr", "Zr", "Zr", "Zr", "Zr", "Zr", "Zr", "Zr", "Zr", "Zr", "Zr", "Zr", "Zr", "Zr", "Zr", "Zr", "Zr", "Zr", "Zr", "Zr", "Zr", "Zr", "Zr", "Zr", "Zr", "Zr", "Zr", "Zr", "Zr", "Zr", "Zr", "Zr", "Zr", "Zr", "Zr", "Zr"], "positions_angstrom": [[-8.264, 5.528, 19.736], [-2.976, 5.412, 19.744], [-14.019, 5.46, 19.786], [-11.026, 2.585, 19.78], [-5.376, 2.536, 19.752], [-0.087, 2.647, 19.736], [-7.609, 3.165, 19.911], [-2.59, 3.048, 19.945], [-13.333, 3.118, 19.944], [-5.742, 0.17, 19.944], [-0.74, 0.284, 19.91], [-11.708, 0.24, 19.943], [-9.46, 1.236, 18.394], [-3.824, 1.109, 18.177], [-15.078, 1.223, 18.4], [-9.96, 4.105, 18.401], [-4.518, 3.987, 18.184], [-15.58, 4.113, 18.397], [-8.308, 2.907, 17.913], [-2.799, 2.871, 17.811], [-13.908, 2.885, 17.929], [-11.135, 5.762, 17.928], [-5.548, 5.75, 17.813], [-16.732, 5.783, 17.909], [-7.315, 4.72, 17.485], [-1.75, 4.662, 17.52], [-12.854, 4.669, 17.508], [-6.596, 1.783, 17.524], [-1.029, 1.841, 17.486], [-12.185, 1.793, 17.512], [-8.326, 0.295, 15.817], [-2.746, 0.281, 15.832], [-13.873, 0.286, 15.854], [-5.602, 3.16, 15.836], [-0.022, 3.172, 15.814], [-11.169, 3.164, 15.855], [-8.892, 2.652, 15.917], [-3.362, 2.629, 15.848], [-14.473, 2.642, 15.918], [-10.569, 5.519, 15.917], [-4.986, 5.504, 15.848], [-16.148, 5.528, 15.916], [-6.658, 1.711, 14.349], [-1.092, 1.712, 14.342], [-12.221, 1.713, 14.359], [-7.255, 4.591, 14.34], [-1.686, 4.587, 14.348], [-12.82, 4.59, 14.358], [-11.147, -0.011, 13.866], [-5.58, -0.012, 13.835], [-16.71, -0.006, 13.859], [-8.331, 2.871, 13.86], [-2.768, 2.864, 13.834], [-13.894, 2.866, 13.865], [-10.056, 3.989, 13.487], [-4.484, 3.995, 13.453], [-15.62, 3.987, 13.493], [-9.42, 1.109, 13.495], [-3.86, 1.115, 13.457], [-14.983, 1.11, 13.489], [-8.423, 5.455, 11.866], [-2.859, 5.455, 11.866], [-13.988, 5.455, 11.866], [-11.053, 2.578, 11.866], [-5.488, 2.578, 11.866], [-16.618, 2.578, 11.866], [-7.742, 3.12, 11.866], [-2.177, 3.12, 11.866], [-13.307, 3.12, 11.866], [-6.17, 0.242, 11.866], [-0.605, 0.242, 11.866], [-11.734, 0.242, 11.866], [-9.476, 1.182, 10.366], [-3.911, 1.182, 10.366], [-15.04, 1.182, 10.366], [-10.001, 4.059, 10.365], [-4.437, 4.059, 10.365], [-15.566, 4.059, 10.365], [-8.345, 2.863, 9.888], [-2.78, 2.863, 9.888], [-13.91, 2.863, 9.888], [-11.132, 5.741, 9.888], [-5.567, 5.741, 9.888], [-0.002, 5.741, 9.888], [-7.23, 4.584, 9.385], [-1.665, 4.584, 9.385], [-12.795, 4.584, 9.385], [-6.682, 1.706, 9.384], [-1.117, 1.706, 9.384], [-12.247, 1.706, 9.384], [-8.19, 0.254, 7.749], [-2.625, 0.254, 7.749], [-13.755, 0.254, 7.749], [-5.721, 3.131, 7.749], [-0.157, 3.131, 7.749], [-11.286, 3.131, 7.749], [-8.982, 2.656, 7.872], [-3.417, 2.656, 7.872], [-14.546, 2.656, 7.872], [-10.495, 5.534, 7.872], [-4.93, 5.534, 7.872], [-16.06, 5.534, 7.872], [-6.766, 1.574, 6.319], [-1.201, 1.574, 6.319], [-12.33, 1.574, 6.319], [-7.146, 4.452, 6.319], [-1.581, 4.452, 6.319], [-12.711, 4.452, 6.319], [-11.0, 0.012, 5.963], [-5.436, 0.012, 5.963], [-16.565, 0.012, 5.963], [-8.476, 2.89, 5.963], [-2.911, 2.89, 5.963], [-14.04, 2.89, 5.963], [-10.056, 3.999, 5.5], [-4.492, 3.999, 5.5], [-15.621, 3.999, 5.5], [-9.42, 1.121, 5.5], [-3.855, 1.121, 5.5], [-14.985, 1.121, 5.5], [-0.685, 6.022, 22.024], [0.234, 3.168, 22.956], [-5.643, 5.607, 22.041], [-2.685, 2.745, 22.039], [-8.556, 6.066, 22.962], [-7.66, 3.17, 22.029], [-11.578, 5.79, 22.025], [-10.45, 3.006, 23.033], [-14.581, 5.882, 23.045], [-13.451, 2.915, 22.026], [-1.877, 2.176, 24.964], [-0.156, 5.181, 25.075], [-5.107, 2.296, 24.133], [-3.236, 5.181, 24.14], [-8.18, 2.304, 25.078], [-6.447, 5.043, 24.964], [-11.979, 1.67, 24.986], [-10.005, 5.033, 25.176], [-15.02, 2.163, 25.182], [-13.041, 4.549, 24.992], [-1.649, 5.858, 27.54], [0.02, 2.981, 27.54], [-4.988, 5.858, 27.54], [-3.319, 2.981, 27.54], [-8.327, 5.858, 27.54], [-6.658, 2.981, 27.54], [-11.666, 5.858, 27.54], [-9.996, 2.981, 27.54], [-15.005, 5.858, 27.54], [-13.335, 2.981, 27.54], [-1.649, 2.022, 30.109], [0.02, 4.899, 30.109], [-4.988, 2.022, 30.109], [-3.319, 4.899, 30.109], [-8.327, 2.022, 30.109], [-6.658, 4.899, 30.109], [-11.666, 2.022, 30.109], [-9.996, 4.899, 30.109], [-15.005, 2.022, 30.109], [-13.335, 4.899, 30.109]]}, "structure_relaxed_by_DFT": {"cell_angstrom": [[0.0, 5.755, 0.0], [-16.694, 0.0, 0.0], [0.0, 0.0, 35.609]], "elements": ["Ca", "Ca", "Ca", "Ca", "Ca", "Ca", "O", "O", "O", "O", "O", "O", "O", "O", "O", "O", "O", "O", "Zr", "Zr", "Zr", "Zr", "Zr", "Zr", "O", "O", "O", "O", "O", "O", "Ca", "Ca", "Ca", "Ca", "Ca", "Ca", "O", "O", "O", "O", "O", "O", "O", "O", "O", "O", "O", "O", "Zr", "Zr", "Zr", "Zr", "Zr", "Zr", "O", "O", "O", "O", "O", "O", "Ca", "Ca", "Ca", "Ca", "Ca", "Ca", "O", "O", "O", "O", "O", "O", "O", "O", "O", "O", "O", "O", "Zr", "Zr", "Zr", "Zr", "Zr", "Zr", "O", "O", "O", "O", "O", "O", "Ca", "Ca", "Ca", "Ca", "Ca", "Ca", "O", "O", "O", "O", "O", "O", "O", "O", "O", "O", "O", "O", "Zr", "Zr", "Zr", "Zr", "Zr", "Zr", "O", "O", "O", "O", "O", "O", "Zr", "Zr", "Zr", "Zr", "Zr", "Zr", "Zr", "Zr", "Zr", "Zr", "Zr", "Zr", "Zr", "Zr", "Zr", "Zr", "Zr", "Zr", "Zr", "Zr", "Zr", "Zr", "Zr", "Zr", "Zr", "Zr", "Zr", "Zr", "Zr", "Zr", "Zr", "Zr", "Zr", "Zr", "Zr", "Zr", "Zr", "Zr", "Zr", "Zr"], "positions_angstrom": [[-8.214, 5.511, 19.705], [-3.031, 5.379, 19.655], [-13.998, 5.456, 19.744], [-11.038, 2.578, 19.744], [-5.312, 2.498, 19.662], [-0.124, 2.628, 19.707], [-7.515, 3.181, 19.853], [-2.684, 3.017, 19.897], [-13.314, 3.122, 19.929], [-5.658, 0.135, 19.898], [-0.83, 0.304, 19.853], [-11.722, 0.244, 19.93], [-9.442, 1.214, 18.366], [-3.803, 1.068, 18.079], [-15.075, 1.202, 18.373], [-9.963, 4.079, 18.373], [-4.542, 3.944, 18.079], [-15.596, 4.092, 18.367], [-8.298, 2.895, 17.917], [-2.793, 2.846, 17.778], [-13.912, 2.876, 17.948], [-11.126, 5.754, 17.948], [-5.55, 5.722, 17.778], [-16.74, 5.772, 17.916], [-7.312, 4.699, 17.432], [-1.733, 4.624, 17.479], [-12.842, 4.654, 17.499], [-6.612, 1.745, 17.48], [-1.032, 1.82, 17.432], [-12.196, 1.776, 17.499], [-8.321, 0.308, 15.828], [-2.731, 0.284, 15.834], [-13.855, 0.294, 15.889], [-5.614, 3.16, 15.835], [-0.024, 3.185, 15.827], [-11.183, 3.171, 15.888], [-8.901, 2.656, 15.9], [-3.377, 2.621, 15.811], [-14.473, 2.645, 15.903], [-10.567, 5.522, 15.903], [-4.967, 5.498, 15.811], [-16.138, 5.533, 15.9], [-6.658, 1.724, 14.326], [-1.085, 1.731, 14.32], [-12.211, 1.735, 14.345], [-7.261, 4.608, 14.32], [-1.687, 4.602, 14.326], [-12.829, 4.612, 14.346], [-11.141, -0.005, 13.884], [-5.573, -0.007, 13.839], [-16.696, 0.002, 13.874], [-8.344, 2.88, 13.875], [-2.774, 2.871, 13.839], [-13.899, 2.873, 13.884], [-10.049, 4.009, 13.446], [-4.474, 4.013, 13.406], [-15.61, 4.004, 13.459], [-9.43, 1.126, 13.459], [-3.872, 1.136, 13.406], [-14.991, 1.132, 13.446], [-8.423, 5.455, 11.866], [-2.859, 5.455, 11.866], [-13.988, 5.455, 11.866], [-11.053, 2.578, 11.866], [-5.488, 2.578, 11.866], [-16.618, 2.578, 11.866], [-7.742, 3.12, 11.866], [-2.177, 3.12, 11.866], [-13.307, 3.12, 11.866], [-6.17, 0.242, 11.866], [-0.605, 0.242, 11.866], [-11.734, 0.242, 11.866], [-9.476, 1.182, 10.366], [-3.911, 1.182, 10.366], [-15.04, 1.182, 10.366], [-10.001, 4.059, 10.365], [-4.437, 4.059, 10.365], [-15.566, 4.059, 10.365], [-8.345, 2.863, 9.888], [-2.78, 2.863, 9.888], [-13.91, 2.863, 9.888], [-11.132, 5.741, 9.888], [-5.567, 5.741, 9.888], [-0.002, 5.741, 9.888], [-7.23, 4.584, 9.385], [-1.665, 4.584, 9.385], [-12.795, 4.584, 9.385], [-6.682, 1.706, 9.384], [-1.117, 1.706, 9.384], [-12.247, 1.706, 9.384], [-8.19, 0.254, 7.749], [-2.625, 0.254, 7.749], [-13.755, 0.254, 7.749], [-5.721, 3.131, 7.749], [-0.157, 3.131, 7.749], [-11.286, 3.131, 7.749], [-8.982, 2.656, 7.872], [-3.417, 2.656, 7.872], [-14.546, 2.656, 7.872], [-10.495, 5.534, 7.872], [-4.93, 5.534, 7.872], [-16.06, 5.534, 7.872], [-6.766, 1.574, 6.319], [-1.201, 1.574, 6.319], [-12.33, 1.574, 6.319], [-7.146, 4.452, 6.319], [-1.581, 4.452, 6.319], [-12.711, 4.452, 6.319], [-11.0, 0.012, 5.963], [-5.436, 0.012, 5.963], [-16.565, 0.012, 5.963], [-8.476, 2.89, 5.963], [-2.911, 2.89, 5.963], [-14.04, 2.89, 5.963], [-10.056, 3.999, 5.5], [-4.492, 3.999, 5.5], [-15.621, 3.999, 5.5], [-9.42, 1.121, 5.5], [-3.855, 1.121, 5.5], [-14.985, 1.121, 5.5], [-0.874, 5.942, 21.962], [0.239, 3.071, 22.814], [-5.654, 5.696, 22.036], [-2.679, 2.839, 22.035], [-8.574, 5.957, 22.818], [-7.478, 3.073, 21.961], [-11.646, 5.795, 22.039], [-10.288, 2.996, 22.901], [-14.752, 5.876, 22.9], [-13.387, 2.921, 22.037], [-1.785, 2.092, 24.873], [-0.206, 5.121, 24.947], [-5.055, 2.252, 24.256], [-3.294, 5.119, 24.296], [-8.134, 2.251, 24.947], [-6.552, 4.976, 24.874], [-11.891, 1.825, 24.924], [-10.065, 5.084, 25.032], [-14.972, 2.205, 25.034], [-13.144, 4.702, 24.919], [-1.663, 5.862, 27.435], [0.006, 2.985, 27.435], [-5.002, 5.862, 27.435], [-3.333, 2.985, 27.435], [-8.341, 5.862, 27.435], [-6.672, 2.985, 27.435], [-11.68, 5.862, 27.435], [-10.01, 2.985, 27.435], [-15.019, 5.862, 27.435], [-13.349, 2.985, 27.435], [-1.663, 2.026, 30.004], [0.006, 4.903, 30.004], [-5.002, 2.026, 30.004], [-3.333, 4.903, 30.004], [-8.341, 2.026, 30.004], [-6.672, 4.903, 30.004], [-11.68, 2.026, 30.004], [-10.01, 4.903, 30.004], [-15.019, 2.026, 30.004], [-13.349, 4.903, 30.004]]}, "notes_on_the_results": {"warnings": ["By PET-MAD's energies of known phases, these two would react, by 0.07 eV an atom. This is their contact before any new phase has grown."]}, "run_times": ["search of a film's placings with PET-MAD (160 atoms): 130 s on 16 vCPUs (Intel Xeon).", "r²SCAN+rVV10 relaxation of a slab, 5 runs (40 to 160 atoms): 74 to 909 s each on 16 vCPUs (AMD EPYC, Intel Xeon).", "r²SCAN+rVV10 levels of a slab (160 atoms): 237 s on 16 vCPUs (Intel Xeon)."]}